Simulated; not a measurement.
{"formula": "NbW5Mo6", "space_group": "Immm", "property": "relaxed structure and formation energy", "method": {"name": "r²SCAN", "program": "dft", "known_error": "On alloys and other crystals with few anions or none in our tests, it missed measured formation enthalpies by 0.05 eV per atom and volumes by 1.5% on average. Its competing phases and elements may have used any of our builds. Put on one zero, their energies agreed within 0.13 meV per atom in nine of ten, but about one magnetic run in fifty ended in another state."}, "notes": ["A learned potential took the relaxation's first steps, and DFT finished it. No distortion of lower symmetry was looked for, except any that an order of spins or orbitals brings, so the crystal may be unstable against one.", "The values with spin–orbit coupling rest on a further run, with no atom moved. All the others leave it out.", "The hull is built from a list of measured and predicted phases of these elements, in the same method. Most of those were relaxed by a learned potential and then loosely by DFT, which in a few left the potential's cell as it was.", "In our tests the cohesive energies of 22 transition metals missed by 0.4 eV per atom on average, and a compound carries its elements' errors in proportion.", "The states at the Fermi level are averaged over about 0.1 eV.", "A label such as W1 counts that element's sites, in the structure's order.", "The formation energy is relative to bcc Nb, bcc W and bcc Mo.", "Our list of phases has no other structure of this formula, so none was compared."], "structure": {"cell": {"a": 4.482, "b": 6.335, "c": 13.442}, "sites": [["Nb", "2a", 0, 0, 0], ["W", "2d", 0.5, 0, 0.5], ["W", "4i", 0, 0, 0.3337], ["W", "4j", 0.5, 0, 0.1679], ["Mo", "4h", 0, 0.2481, 0.5], ["Mo", "8l", 0, 0.2509, 0.1677]], "relaxed_in": "r²SCAN", "before_relaxation": {"source": "a calculated one from the Alexandria database", "space_group": "Immm", "cell": {"a": 4.5, "b": 6.374, "c": 13.498}, "sites": [["Nb", "2a", 0, 0, 0], ["W", "2d", 0.5, 0, 0.5], ["W", "4i", 0, 0, 0.3338], ["W", "4j", 0.5, 0, 0.1678], ["Mo", "4h", 0, 0.2482, 0.5], ["Mo", "8l", 0, 0.2509, 0.1676]]}}, "values": {"formation_energy_eV_per_atom": -0.044, "energy_above_hull_meV_per_atom": 0, "cohesive_energy_eV_per_atom": 6.72, "band_gap_eV": 0.0, "states_at_fermi_level_per_eV_per_atom": 0.44, "unenhanced_sommerfeld_coefficient_mJ_per_K2_per_mol_of_atoms": 1.04, "density_g_per_cm3": 13.82, "volume_Å3_per_atom": 15.9, "magnetic_order": "none", "formation_energy_with_spin_orbit_eV_per_atom": -0.038, "band_gap_with_spin_orbit_eV": 0.0, "states_at_fermi_level_with_spin_orbit_per_eV_per_atom": 0.43, "dimensions_of_bonding": 3, "is_polar": false, "nearest_neighbours_Å": {"W–Mo": 2.72, "Nb–Mo": 2.75}, "neighbours": {"Nb": "8 Mo (4 at 2.75 and 4 at 2.76 Å) and 6 W (2 at 3.17 and 4 at 3.18 Å)", "W1": "8 Mo (4 at 2.74 and 4 at 2.75 Å), 4 W at 3.17 Å and 2 Nb at 3.17 Å", "W2": "8 Mo (2 at 2.73 and 6 at 2.74 Å) and 6 W (2 at 3.16 and 4 at 3.17 Å)", "W3": "8 Mo (2 at 2.72, 4 at 2.75 and 2 at 2.76 Å), 4 W (2 at 3.16 and 2 at 3.17 Å) and 2 Nb at 3.18 Å", "Mo1": "6 W (2 at 2.73, 2 at 2.74 and 2 at 2.76 Å), 2 Nb at 2.75 Å and 6 Mo (1 at 3.14, 4 at 3.18 and 1 at 3.19 Å)", "Mo2": "7 W (1 at 2.72, 3 at 2.74 and 3 at 2.75 Å), 1 Nb at 2.76 Å and 6 Mo (2 at 3.15, 1 at 3.16 and 3 at 3.18 Å)"}, "lowest_mixture_of_other_formulas": [{"formula": "WMo", "space_group": "Pm-3m", "share_of_atoms": 0.667, "formation_energy_eV_per_atom": -0.008, "structure_is_from": "OQMD"}, {"formula": "NbWMo2", "space_group": "Fm-3m", "share_of_atoms": 0.333, "formation_energy_eV_per_atom": -0.107, "structure_is_from": "OQMD"}], "energy_above_that_mixture_meV_per_atom": -4}, "notes_on_the_results": {"notes": ["The relaxed crystal is itself among the listed phases, one from Alexandria.", "No lower state came from starting with parallel spins."]}, "run_times": {"relaxation_and_ground_state": ["The learned potential PET-MAD, first guess at the structure, which DFT may not use (12 atoms): 12 s on 4 vCPUs (AMD EPYC).", "r²SCAN single point, 4 runs (12 atoms): from 11 s (200 k-points, light settings) to 27 s (200 k-points, spin-polarised, light settings) on 4 vCPUs (AMD EPYC), summing to 77 s.", "r²SCAN single point (12 atoms, 480 k-points): 11 s on 16 vCPUs (AMD EPYC).", "r²SCAN relaxation, 2 runs (12 atoms): 14 s (192 k-points, 5 steps) and 16 s (480 k-points, 4 steps) on 16 vCPUs (AMD EPYC).", "r²SCAN single point with band energies (12 atoms, 240 k-points, bands at 220 k-points): 14 s on 16 vCPUs (AMD EPYC).", "r²SCAN single point with density of states (12 atoms, 135 k-points, 1,080-point k-mesh for the density of states): 14 s on 16 vCPUs (AMD EPYC).", "r²SCAN+SOC single point with density of states (12 atoms, 135 k-points, 1,080-point k-mesh for the density of states): 39 s on 16 vCPUs (AMD EPYC).", "Together these used 35 vCPU-minutes."]}}